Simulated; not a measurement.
{"formula": "Zn3Al24O40", "space_group": "Cm", "property": "magnetic ground state among collinear orders", "method": {"name": "r²SCAN", "program": "dft", "known_error": "On oxides and halides that come out as metals without a U in our tests, it told rightly whether a magnet has a net moment or is an antiferromagnet in 25 of 44, and gave moments to 32 of 38 that have no magnetic order. Its competing phases and elements may have used any of our builds. Put on one zero, their energies agreed within 0.13 meV per atom in nine of ten, but about one magnetic run in fifty ended in another state."}, "notes": ["The moments are spins alone, and a site's is that within a sphere whose radius is about 0.4 of its atom's shortest bond.", "A label such as Zn3 counts that element's sites, in the structure's order.", "r²SCAN can give a metal moments that are too large, or that the real one lacks, and can choose the wrong order."], "caution": "Some of these results are doubtful; see the notes after them.", "structure": {"cell": {"a": 9.741, "b": 5.664, "c": 23.031, "beta": 98.09}, "sites": [["Zn", "2a", 0.0005, 0, -0.0002], ["Zn", "2a", 0.1987, 0, 0.6039], ["Zn", "2a", 0.4011, 0, 0.1989], ["Al", "2a", 0.05, 0, 0.1443], ["Al", "2a", 0.1179, 0, 0.8685], ["Al", "2a", 0.1368, 0, 0.3785], ["Al", "2a", 0.2482, 0, 0.7448], ["Al", "2a", 0.3258, 0, 0.9746], ["Al", "2a", 0.4552, 0, 0.3487], ["Al", "2a", 0.5205, 0, 0.5755], ["Al", "2a", 0.5282, 0, 0.0763], ["Al", "2a", 0.6003, 0, 0.8017], ["Al", "2a", 0.65, 0, 0.9468], ["Al", "2a", 0.7276, 0, 0.6787], ["Al", "2a", 0.7944, 0, 0.4018], ["Al", "2a", 0.8548, 0, 0.5507], ["Al", "2a", 0.9242, 0, 0.2728], ["Al", "4b", 0.069, 0.2583, 0.4725], ["Al", "4b", 0.1771, 0.2539, 0.2721], ["Al", "4b", 0.2764, 0.2517, 0.0762], ["Al", "4b", 0.3755, 0.2579, 0.8686], ["Al", "4b", 0.4751, 0.253, 0.6787], ["O", "2a", 0.0709, 0, 0.7177], ["O", "2a", 0.0791, 0, 0.2277], ["O", "2a", 0.1539, 0, 0.5173], ["O", "2a", 0.196, 0, 0.0258], ["O", "2a", 0.2667, 0, 0.3239], ["O", "2a", 0.2758, 0, 0.8266], ["O", "2a", 0.3735, 0, 0.1168], ["O", "2a", 0.3947, 0, 0.6284], ["O", "2a", 0.4626, 0, 0.922], ["O", "2a", 0.4837, 0, 0.4255], ["O", "2a", 0.5733, 0, 0.7235], ["O", "2a", 0.5897, 0, 0.2335], ["O", "2a", 0.6671, 0, 0.5226], ["O", "2a", 0.677, 0, 0.0264], ["O", "2a", 0.7761, 0, 0.3229], ["O", "2a", 0.7761, 0, 0.8299], ["O", "2a", 0.8722, 0, 0.1163], ["O", "2a", 0.8756, 0, 0.6296], ["O", "2a", 0.9714, 0, 0.9133], ["O", "2a", 0.9808, 0, 0.4245], ["O", "4b", 0.0271, 0.2507, 0.8298], ["O", "4b", 0.033, 0.2291, 0.3227], ["O", "4b", 0.1158, 0.2837, 0.629], ["O", "4b", 0.1243, 0.2524, 0.1165], ["O", "4b", 0.2082, 0.2476, 0.4232], ["O", "4b", 0.2308, 0.2314, 0.9221], ["O", "4b", 0.323, 0.2522, 0.718], ["O", "4b", 0.3255, 0.2651, 0.2337], ["O", "4b", 0.4168, 0.2198, 0.0256], ["O", "4b", 0.4436, 0.2504, 0.5271]], "relaxed_in": "r²SCAN", "starting_structure": "a calculated one from the Materials Project"}, "values": {"magnetic_order": "ferromagnetic", "kind_of_order_is_decided_in_this_method": false, "net_moment_μB_per_formula_unit": 1.99, "magnetisation_T": 0.037, "site_moments_μB": {"Zn3": 0.07, "O3": 0.61, "O12": 0.22, "O28": 0.22, "O30": 0.1}, "spin_polarisation_at_fermi_level_percent": -66, "whole_band_gap_of_the_insulating_spin_eV": 5.19, "list_of_orders": [{"order": "spins opposed in none of the O3–O3 pairs at 5.63 Å and all at 23.03 Å", "energy_meV_per_magnetic_atom": 0.0}, {"order": "parallel spins", "energy_meV_per_magnetic_atom": 0}, {"order": "spins opposed in half of the O3–O3 pairs at 5.63 Å and none at 23.03 Å", "energy_meV_per_magnetic_atom": 59}, {"order": "spins opposed in half of the O3–O3 pairs at 5.63 Å and all at 23.03 Å", "energy_meV_per_magnetic_atom": 59}, {"order": "spins opposed in all of the O3–O3 pairs at 5.63 Å and none at 23.03 Å", "energy_meV_per_magnetic_atom": 62}]}, "ground_state": {"method": "r²SCAN", "program": "dft", "energy_above_hull_meV_per_atom": 78}, "notes_on_the_results": {"notes": ["By their coarse meshes of k-points, the list's energies can be several meV off.", "The polarisation is averaged over about 0.1 eV, and is negative since it favours the minority spin.", "The magnetic order is undecided, since the lowest states are too close to rank with confidence. One of them has opposed spins and no net moment, and the values are for another.", "This is the lowest state found from seven collinear starts. The list's distances and energies, per magnetic atom, are from rougher runs with fewer k-points, on the structure relaxed from parallel spins. With the full k-points, and relaxed only where that promised a gain, the best other state lies within 0.1 meV per magnetic atom of it. The list leaves out further states, from +64 up. The atoms that count as magnetic here are 2% of the O.", "The ground state's Fermi level lies about 0.8 eV below a gap of about 4.3 eV, with 2 holes between them for every 67 atoms. It is a half-metal, with its gap in the majority spin. The polarisation's average reaches an edge of that gap, so the polarisation isn't a half-metal's 100% in the other spin, and the crystal may only be near one. The crystal's carriers and moments are those of holes in its anions' p bands. A functional without exact exchange spreads such holes too far, and so can a hybrid on the same symmetric structure. A real crystal would probably trap them, on single anions or in bonds between two, and not be a magnetic metal."]}}